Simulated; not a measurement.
{"formula": "Mg2TiRh2", "space_group": "Cmmm", "property": "orbital make-up of the electronic states", "method": {"name": "r²SCAN, with Löwdin's projections of the states", "program": "our DFT code", "known_error": "In our tests on 61 crystals, our DFT code and VASP agreed within 0.05 eV on a centre and 1 point on a share nine times in ten, but another choice of orbitals often changes a share by 10 to 60% of itself, and typically moves a centre by 0.1 eV, or by 0.3 for an early metal's d and 0.7 for a metal's p."}, "notes": ["Our DFT code projects the states on free atoms' orbitals, made orthogonal by Löwdin's method, and our own script averages over energy, so counts and shares are approximate.", "A shell's centre is the mean energy of the middle 80% of its filled states, over all its element's atoms, and its marks are the means around their 10% and 90% points. Its count includes its share of the bonds, so a formally empty shell has one too.", "Energies are from the Fermi level, and states are counted down to −12 eV, or −17 for Ti 3d. A shell may have gaps between its marks, so its centre is a mean and needn't be a level. Weight in a distant band can pull a mark far out, and the centre too.", "Densities of states are of both spins, and are converged to about 5%, except beside narrow peaks and in dips. Those at the Fermi level are averaged over about 0.1 eV, so beside a steep edge they take in its tail."], "caution": "Some of these results are doubtful; see the notes after them.", "values": {"filled_shells": {"Ti 3d": {"electrons_per_atom": 2.8, "centre_eV": -2.86, "lower_mark_eV": -4.6, "upper_mark_eV": -0.6}, "Rh 4d": {"electrons_per_atom": 8.6, "centre_eV": -2.96, "lower_mark_eV": -4.4, "upper_mark_eV": -1.5}}, "states_at_the_fermi_level_per_eV_per_atom": 0.32, "mean_states_per_eV_per_atom_in_ranges_from_the_fermi_level": {"−1.5 to 0 eV": 0.49, "−0.3 to 0 eV": 0.35, "0 to 0.3 eV": 0.33, "0 to 1.5 eV": 0.74}, "shares_at_the_fermi_level_percent": {"Rh 4d": 32, "Ti 3d": 26, "the rest": 42}, "states_at_the_fermi_level_per_eV_per_atom_of_its_element": {"Ti 3d": 0.42, "Rh 4d": 0.26}}, "structure": {"cell": {"a": 3.054, "b": 18.507, "c": 3.035}, "sites": [["Mg", "4i", 0, 0.1714, 0], ["Ti", "2a", 0, 0, 0], ["Rh", "4j", 0, 0.4195, 0.5]], "relaxed_in": "r²SCAN", "starting_structure": "a calculated one from the Alexandria database"}, "ground_state": {"method": "r²SCAN", "program": "our DFT code", "energy_above_hull_meV_per_atom": 51, "magnetic_order": "none"}, "notes_on_the_results": {"notes": ["Within 1.5 eV of the Fermi level the density of states, per eV and atom and averaged over about 0.1 eV, is highest (1.21) at the lower end of that range. Within 1.5 eV of the Fermi level it is lowest (0.30) at +0.05 eV.", "The rest of the states lies in shells that aren't named, such as most elements' outer s, or in no orbital, as between the atoms. At the Fermi level it is so large that the named shells are a poor description. Most metals' empty p shells aren't projected on, so their neighbours' counts and shares take in part of that weight."]}, "run_times": {"this_property": ["Our DFT code, r²SCAN single point with density of states (5 atoms, 12×12×12 k-mesh, 22×22×22 k-mesh for the density of states): 33 s on 16 vCPUs (AMD EPYC)."]}}